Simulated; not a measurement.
{"series": "Mean threshold displacement energies of As", "what_changes": "the crystal", "about": "These values are gathered from the members' own records, and the series may have further members that aren't given here. A pair of members is compared in the methods that have both. The methods disagree on it if two put it in opposite orders, each by more than any stated margin, and it's otherwise too close to tell if one is within that margin. Signs are counted likewise. A percentage is null where the mean size is within the margin. Agreement between methods doesn't show that they're right.", "quantities": [{"quantity": "the mean over random directions of the threshold for any lasting damage, in eV", "methods_and_checks": ["Molecular dynamics in r²SCAN, in VASP, from rest, in cells of about 140 to 200 atoms. The damage may be among any of the crystal's elements, and not only the struck one. In tetrahedral semiconductors this method passed its check against measurements. It sets r²SCAN's least threshold for a vacancy and an interstitial, over 10 to 16 directions, against one study's least threshold for each atom, as measured by irradiation with electrons: Si in Si, 10.4 against 12.9 eV (−19%, Loferski and Rappaport, Phys. Rev. 111, 432 (1958)); Ge in Ge, 9.52 against 14.5 eV (−34%, Loferski and Rappaport, Phys. Rev. 111, 432 (1958)); C in diamond, 31.1 against 35 eV (−11%, Phys. Rev. B 14, 3690 (1976)); C in SiC (3C), 18 against 21 eV (−14%, Limoge, C. R. Physique 9, 370 (2008)); As in GaAs, 10.4 against 10 eV (+4%, Barry et al., IEEE Trans. Nucl. Sci. 37, 1726 (1990)); P in InP, 10.4 against 8 eV (+30%, Massarani and Bourgoin, Phys. Rev. B 34, 2470 (1986)); Ga in GaN, 23.7 against 19 eV (+25%, IEEE Trans. Nucl. Sci. (2002)). The median error is 19%, against a pass mark of 25%. Of the 13 pairs whose measured values differ by a factor of 1.5 or more, 11 are in the right order, against a mark of 80%, and the error in their log ratios is 32% of those ratios' size, against a mark of 50%. Our rule for an empty site was changed after InP's first results had been seen. That is 7 of the 14 atoms that were planned, and the rest were left out for their cost and their little use in chips. Indium in InP wasn't among them, as its two measurements disagree (3 to 4 eV, and 6.7), but our 10.4 eV is at least 55% over both, and with 6.7 the pairs' order would just miss its mark. Our damage may be among any element and has to last only a picosecond or less, whereas a measurement is put down to one element, and sees only defects that last far longer."], "members": [{"member": "As, bonded to 2 Ga and 2 In, in InGaAs2 (CuAu-ordered zinc blende structure)", "note": "It's the mean of only 6 directions, with a standard error of 7%. In 1 of its 6 directions, the kick empties a site of another element, and none of As.", "r²SCAN": 12.8}, {"member": "As, bonded to 4 Al, in AlAs (zinc blende structure)", "note": "It's the mean of only 6 directions, with a standard error of 21%. In 1 of its 6 directions, the kick empties a site of another element, and none of As.", "r²SCAN": 22.9}, {"member": "As, bonded to 4 Ga, in GaAs (zinc blende structure)", "note": "It's the mean of only 6 directions, with a standard error of 12%. In 1 of its 6 directions, the kick empties a site of another element, and none of As.", "r²SCAN": 17.7}]}, {"quantity": "the mean over random directions of the threshold for a vacancy and an interstitial, in eV", "methods_and_checks": ["Molecular dynamics in r²SCAN, in VASP, from rest, in cells of about 140 to 200 atoms. The damage may be among any of the crystal's elements, and not only the struck one. In tetrahedral semiconductors this method passed its check against measurements. It sets r²SCAN's least threshold for a vacancy and an interstitial, over 10 to 16 directions, against one study's least threshold for each atom, as measured by irradiation with electrons: Si in Si, 10.4 against 12.9 eV (−19%, Loferski and Rappaport, Phys. Rev. 111, 432 (1958)); Ge in Ge, 9.52 against 14.5 eV (−34%, Loferski and Rappaport, Phys. Rev. 111, 432 (1958)); C in diamond, 31.1 against 35 eV (−11%, Phys. Rev. B 14, 3690 (1976)); C in SiC (3C), 18 against 21 eV (−14%, Limoge, C. R. Physique 9, 370 (2008)); As in GaAs, 10.4 against 10 eV (+4%, Barry et al., IEEE Trans. Nucl. Sci. 37, 1726 (1990)); P in InP, 10.4 against 8 eV (+30%, Massarani and Bourgoin, Phys. Rev. B 34, 2470 (1986)); Ga in GaN, 23.7 against 19 eV (+25%, IEEE Trans. Nucl. Sci. (2002)). The median error is 19%, against a pass mark of 25%. Of the 13 pairs whose measured values differ by a factor of 1.5 or more, 11 are in the right order, against a mark of 80%, and the error in their log ratios is 32% of those ratios' size, against a mark of 50%. Our rule for an empty site was changed after InP's first results had been seen. That is 7 of the 14 atoms that were planned, and the rest were left out for their cost and their little use in chips. Indium in InP wasn't among them, as its two measurements disagree (3 to 4 eV, and 6.7), but our 10.4 eV is at least 55% over both, and with 6.7 the pairs' order would just miss its mark. Our damage may be among any element and has to last only a picosecond or less, whereas a measurement is put down to one element, and sees only defects that last far longer."], "members": [{"member": "As, bonded to 2 Ga and 2 In, in InGaAs2 (CuAu-ordered zinc blende structure)", "note": "It's the mean of only 6 directions, with a standard error of 7%. In 1 of its 6 directions, the kick empties a site of another element, and none of As.", "r²SCAN": 12.8}, {"member": "As, bonded to 4 Al, in AlAs (zinc blende structure)", "note": "It's the mean of only 6 directions, with a standard error of 21%. In 1 of its 6 directions, the kick empties a site of another element, and none of As.", "r²SCAN": 22.9}, {"member": "As, bonded to 4 Ga, in GaAs (zinc blende structure)", "note": "It's the mean of only 6 directions, with a standard error of 12%. In 2 of its 6 directions, the kick empties a site of another element, and none of As.", "r²SCAN": 18.3}]}]}